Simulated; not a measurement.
{"formula": "Bi2Te2S", "space_group": "R-3m", "property": "barrier to an ion's migration", "of": {"ion": "Bi", "charge": 3, "mechanism": "vacancy", "path": "the easiest"}, "method": {"name": "r²SCAN+rVV10 in a supercell, on paths from nudged elastic bands in the learned potential PET-MAD", "program": "The DFT code, with UPET 0.3.1 and ASE 3.30 for the paths"}, "notes": ["The barrier is the least energy, above the lowest form of one isolated vacancy, at which the hops that were found join into an endless path. The energy to make the vacancy, its binding to other defects, and zero-point motion are left out.", "The supercell has 80 atoms and repeats every 14.1 Å, with the crystal's lattice held. The vacancy is made by removing Bi³⁺, against a uniform background charge, so no polaron goes with it. A real vacancy may take a lower charge than that.", "The potential's own values and the size corrections come from structures that the learned potential PET-MAD relaxed and DFT didn't. The potential was trained on r²SCAN, and has no notion of charge.", "Each energy has its own size correction, for the strain between the defect and its periodic copies, which the potential finds in a cell of 320 atoms. By a sum over point charges, the charge's interaction with its copies makes the barrier too high by about 0.7 eV divided by the static permittivity, which wasn't calculated.", "Fixed settings of the search for hops, unless a run says otherwise: BFGS relaxes the defect's forms to 0.015 eV/Å or for 150 steps, whichever comes first. A band starts with 5 to 9 images between its ends, and has springs of 1 eV/Å² and the improved tangent. FIRE moves it to 0.3 eV/Å or for 25 steps, and then, with its top image climbing and looser limits for the others, to 0.04 eV/Å or for 80 steps. A band that passes a resting place is split there. A top image that hasn't settled is then moved on its own, by BFGS. A hop is given up if its ends relax to other places, if over 0.12 eV/Å is left on its top image, or if an atom jumps over 2.2 Å between images. In a larger cell BFGS relaxes each form and saddle to 0.01 eV/Å or for 110 steps, with a saddle kept from moving along its band. Any band still running 120 minutes into the search is stopped, and so is any relaxation at 180 minutes.", "Fixed settings of DFT's correction of a hop: it takes up to 10 quasi-Newton steps, which start from the potential's force constants and move no atom over 0.2 Å. They end once the next is predicted to change the energy by under 0.02 eV, or 0.06 after the last that is allowed, and that change is added. A saddle whose first forces reach 0.15 eV/Å (rms) is also tested by a step off it, if any step is left.", "The values leave out spin–orbit coupling.", "The remaining notes are on the crystal's structure and ground state.", "The ground state's two gaps alone don't show whether spin–orbit coupling has inverted the bands.", "Without spin–orbit coupling, the gap in r²SCAN+rVV10 of a compound of Pb, Bi or Po can be far wider than the real one, as it is in PbTe and Bi₂Te₃.", "With spin–orbit coupling a gap in r²SCAN+rVV10 is usually too narrow, unless the bands are inverted, so it needn't be nearer the real one than the gap without."], "caution": "Some of these results are doubtful; see the notes after them.", "values": {"barrier_eV": 1.39, "path_crosses_the_crystal": "in the ab plane", "hops_calculated_in_DFT": [{"between": "two Bi sites", "length_Å": 4.26, "direction": "along a", "saddle_above_the_lowest_form_eV": 1.39}], "neighbours_of_the_moving_ion": {"at_the_limiting_saddle": "3 Te at 2.83 to 3.02 Å and 1 S at 2.84 Å", "nearest_other_atom_there": "Bi at 3.57 Å", "nearest_Te_there_had_they_not_moved": "2.05 to 3.19 Å", "nearest_Te_when_it_is_on_its_lattice_site": "3 at 3.03 Å"}, "size_correction_in_the_barrier_eV": 0.03, "by_the_learned_potential_alone": {"barrier_eV": 1.32, "energies_along_the_limiting_hop_without_size_correction_eV": [0.0, 0.23, 0.93, 1.26, 1.29, 1.27, 0.93, 0.23, 0.0], "limiting_hop_bows_by_Å": 0.7}}, "structure": {"cell": {"a": 4.256, "c": 30.538}, "sites": [["Bi", "6c", 0, 0, 0.3901], ["Te", "6c", 0, 0, 0.2185], ["S", "3a", 0, 0, 0]], "relaxed_in": "r²SCAN+rVV10", "starting_structure": "a measured one from the Crystallography Open Database"}, "ground_state": {"method": "r²SCAN+rVV10", "program": "dft", "energy_above_hull_meV_per_atom": 0, "magnetic_order": "none"}, "notes_on_the_results": {"notes": ["On the potential's vacancy and saddle, r²SCAN+rVV10 found forces of 0.09 eV/Å (rms). Relaxing them in r²SCAN+rVV10 moved atoms by up to 0.10 Å. That took 1 step for the vacancy and 1 step for the saddle.", "No barrier is given for all three directions, since Bi's sites don't join up in all three directions by hops of up to 6.3 Å, the longest that the search follows.", "To the potential this lattice is squeezed, with a mean pressure of 0.7 GPa, which can shift its own values.", "In the supercell the potential has 1.29 eV for the saddle that limits its own easiest path, and on the same structures, with no atom moved, a second potential, PET-OMat, has 1.28 eV.", "The search follows a limited number of forms and hops, and can miss a lower path. Of 3 candidate hops, 1 was followed to a saddle.", "The remaining notes are on the crystal's structure and ground state.", "Learned potentials relaxed some other structures of this formula and put them higher, and DFT didn't calculate them, so one may still be lower."]}, "run_times": {"this_property": ["The learned potential PET-MAD, relaxations and nudged elastic bands for a vacancy's hops (79 atoms, at least 1 path, minima and saddles relaxed again with 319 atoms): 1.7 min on 16 vCPUs (Intel Xeon).", "The learned potential PET-MAD, finite-difference Hessian to precondition DFT's steps, 2 runs (79 atoms): 65 s each on 4 vCPUs (AMD EPYC).", "r²SCAN+rVV10 single point, 4 runs (79 atoms, 4 k-points, charged cell): 19 to 26 s each on 16 vCPUs (AMD EPYC), summing to 89 s.", "Together these used 59 vCPU-minutes."]}}